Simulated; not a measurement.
{"formula": "K2NdAcO4", "space_group": "P2/m", "property": "effective masses", "method": {"name": "r²SCAN without spin–orbit coupling or phonons, as the bare bands' conductivity masses, averaged over each edge's carriers at 300 K", "program": "Our DFT code and BoltzTraP2 26.3.1", "known_error": "We have no test with 4f electrons in the core, and in our tests against HSE06 with spin–orbit coupling, r²SCAN's mean masses were 8% off for the electrons of 12 semiconductors and 13% off for the holes of nine, which were mostly too light."}, "notes": ["A carrier's mass is the harmonic mean over directions.", "The distance to the next band is the least at one k-point, among the states within 0.1 eV of the edge.", "Spin–orbit coupling on its heavy atoms can change the masses markedly.", "Real 4f levels, which are left out, can lie within the gap, and then take the place of a band edge.", "Coordinates of k are in the reciprocal axes of the conventional cell.", "The remaining notes are on the crystal's structure and ground state.", "Nd is calculated as trivalent, with its 4f electrons held in the core, so their moment and levels are left out. Its PAW file is pslibrary's, regenerated with an added f projector that was set by agreement with VASP.", "The gap in r²SCAN is usually too narrow, but the 4f levels that are left out, above all Pr's and Tb's, can really lie inside a wide gap, and make the real one narrower still.", "With spin–orbit coupling a gap in r²SCAN is usually too narrow, so it needn't be nearer the real one than the gap without.", "The ground state's values with spin–orbit coupling are our DFT code's without it, plus the changes that VASP finds in r²SCAN, since our DFT code can't add it with our PAW files that hold 4f electrons in the core."], "caution": "The crystal's structure or ground state is in some doubt; see the notes after the results.", "structure": {"cell": {"a": 6.487, "b": 3.734, "c": 6.617, "beta": 109.09}, "sites": [["K", "1a", 0, 0, 0], ["K", "1e", 0.5, 0.5, 0], ["Nd", "1f", 0, 0.5, 0.5], ["Ac", "1g", 0.5, 0, 0.5], ["O", "2m", 0.2223, 0, 0.6942], ["O", "2n", 0.2561, 0.5, 0.3037]], "relaxed_in": "r²SCAN", "starting_structure": "a calculated one from the Alexandria database"}, "values": {"electron_mass_mₑ": 0.73, "electron_masses_by_direction_mₑ": {"at 10° from [101]": 0.63, "along b": 0.74, "at 11° from [10−1]": 0.85}, "electron_density_of_states_mass_mₑ": 1.0, "effective_density_of_conduction_states_at_300_K_per_cm3": 2.7e+19, "conduction_bottom_at": "Γ", "distance_to_the_next_conduction_band_eV": 0.05, "hole_mass_mₑ": 1.4, "hole_masses_by_direction_mₑ": {"along a": 0.8, "along b": 1.4, "normal to the ab plane": 5.8}, "hole_density_of_states_mass_mₑ": 1.7, "effective_density_of_valence_states_at_300_K_per_cm3": 5.3e+19, "valence_top_at": "zone-boundary point k = (0.5, 0.5, −0.5)", "distance_to_the_next_valence_band_eV": 0.1}, "ground_state": {"method": "r²SCAN", "program": "our DFT code", "energy_above_hull_meV_per_atom": 11, "magnetic_order_without_4f_moments": "none"}, "notes_on_the_results": {"notes": ["The remaining notes are on the crystal's structure and ground state.", "The ground state's band edges weren't searched for again with spin–orbit coupling, so its gap with that may be too wide."]}, "run_times": {"this_property": ["Our DFT code, r²SCAN single point with band energies (8 atoms, 54 k-points, bands at 100 k-points): 28 s on 4 vCPUs (Intel Xeon).", "Our DFT code, r²SCAN single point with band energies, 4 runs (8 atoms, 54 k-points): from 9 s (bands at 260 k-points) to 16 s (bands at 320 k-points) on 16 vCPUs (Intel Xeon), summing to 49 s.", "BoltzTraP2, band interpolation and Boltzmann transport (8 atoms, 5 bands, 610 irreducible k-points): 12 s on 4 vCPUs (AMD EPYC).", "Together these used 16 vCPU-minutes."]}}